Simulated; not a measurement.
{"formula": "GeO2", "space_group": "P4_2/mnm", "property": "electronic permittivity and Born charges", "method": {"name": "HSE06 perturbation theory, with the ions held, on the structure from r²SCAN", "program": "dft", "known_error": "In our tests of HSE06 on 19 crystals without moments, the electronic permittivity was typically 2% from the measured one, and at worst 35% too low."}, "notes": ["The indices and the reflectance, at normal incidence, hold well below the gap and above the vibrations, and the polarisability is by Clausius and Mossotti's relation. A single permittivity is a mean over directions, and the single index and the reflectance follow from the mean electronic permittivity. The principal indices are listed lowest first, and the birefringence is their spread.", "Tensors have x along a and y in the plane of a and b, and a Born tensor is that of the atom at its site's listed position, with a row for each direction of the field.", "The structure's stability wasn't tested in HSE06.", "The remaining notes are on the crystal's structure and ground state.", "The gap in r²SCAN is typically 20 to 30% too narrow, by our tests."], "structure": {"cell": {"a": 4.411, "c": 2.87}, "sites": [["Ge", "2a", 0, 0, 0], ["O", "4f", 0.306, 0.306, 0]], "relaxed_in": "r²SCAN", "starting_structure": "a measured one from the Crystallography Open Database"}, "values": {"electronic_permittivity": 3.85, "refractive_index": 1.96, "principal_refractive_indices": [1.935, 1.935, 2.019], "birefringence": 0.084, "reflectance_below_the_gap": 0.106, "electronic_polarisability_Å3_per_formula_unit": 3.25, "electronic_permittivity_tensor": [[3.74, 0, 0], [0, 3.74, 0], [0, 0, 4.08]], "born_charges_e": [{"site": "Ge", "mean": 4.26, "tensor": [[4.16, 0.53, 0], [0.53, 4.16, 0], [0, 0, 4.46]]}, {"site": "O", "mean": -2.13, "tensor": [[-2.08, -0.71, 0], [-0.71, -2.08, 0], [0, 0, -2.23]]}]}, "measured": ["Measured: electronic permittivity 4.1 (in the basal plane).", "Measured: electronic permittivity 4.4 (along c).", "Measured: refractive index 2.016 (crystalline, 6-coordinated Ge, at 589 nm, mean over crystal directions if anisotropic).", "Measured: refractive index 2.05 (tetragonal, rutile).", "Measured on GeO2 (hexagonal, P3121): size of the birefringence 0.04."], "ground_state": {"method": "r²SCAN", "program": "dft", "energy_above_hull_meV_per_atom": 0, "magnetic_order": "none"}, "run_times": {"this_property": ["HSE06 single point (6 atoms, 72 k-points): 8 s on 16 vCPUs (AMD EPYC).", "HSE06 DFPT permittivity and Born charges with their ground state (6 atoms, 72 k-points, 288-point k-mesh for the field's response in a reduced basis, 45-point k-mesh for the exact exchange in that response): 2.2 min on 16 vCPUs (Intel Xeon).", "Together these used 37 vCPU-minutes."]}}